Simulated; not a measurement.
{"formula": "SrZn12", "space_group": "I4/mmm", "property": "plasma frequency and Fermi velocity", "method": {"name": "r²SCAN", "program": "The DFT code and BoltzTraP2 26.3.1", "known_error": "In our tests on 28 metals, its plasma frequencies missed the measured ones by 13% in the median and were mostly too high, most of all in the magnets Fe and FeSn, at 1.7 and 2.6 times the measured."}, "notes": ["BoltzTraP2 interpolated the bands from 5019 irreducible k-points. The sums over the Fermi surface are at 300 K, without spin–orbit coupling. The plasma frequency is Drude's, unscreened. All electrons are taken to have one mean free path λ, which isn't calculated. Correlations that make electrons heavier are left out."], "structure": {"cell": {"a": 8.973, "c": 5.125}, "sites": [["Sr", "2a", 0, 0, 0], ["Zn", "8f", 0.25, 0.25, 0.25], ["Zn", "8i", 0.3572, 0, 0], ["Zn", "8j", 0.2696, 0.5, 0]], "relaxed_in": "r²SCAN", "starting_structure": "a calculated one from the Alexandria database"}, "values": {"plasma_frequency_eV": 5.86, "rms_fermi_velocity_1e5_m_per_s": 9.35, "resistivity_times_mean_free_path_1e-16_ohm_m2": 14.4, "lowest_plasma_frequency_eV": 4.99, "highest_plasma_frequency_eV": 7.29, "resistivity_times_mean_free_path_along_best_axis_1e-16_ohm_m2": 10.3, "resistivity_times_mean_free_path_along_worst_axis_1e-16_ohm_m2": 17.9}, "ground_state": {"method": "r²SCAN", "program": "dft", "energy_above_hull_meV_per_atom": 81, "magnetic_order": "none"}, "notes_on_the_results": {"notes": ["The plasma frequency is 4.99 eV in the ab plane and 7.29 along c, with a root mean square of 5.86. On their own k-mesh, these sums have 0.24 states per eV and atom at the Fermi level.", "The resistivity times λ is 17.9 × 10⁻¹⁶ Ω m² in the ab plane and 10.3 along c, with a harmonic mean of 14.4."]}, "run_times": {"this_property": ["r²SCAN single point with band energies (13 atoms, 256 k-points, bands at 46 k-points): 25 s on 4 vCPUs (Intel Xeon).", "r²SCAN single point with band energies, 11 runs (13 atoms, 256 k-points): from 12 s (bands at 120 k-points) to 63 s (bands at 2,509 k-points) on 16 vCPUs, summing to 5.5 min.", "BoltzTraP2, band interpolation and Boltzmann transport, 5 runs (13 atoms, 7 bands): from 7 s (46 irreducible k-points) to 29 s (1,765 irreducible k-points) on 4 vCPUs (AMD EPYC), summing to 66 s.", "BoltzTraP2, band interpolation and Boltzmann transport (13 atoms, 7 bands, 5,019 irreducible k-points): 1.9 min on 32 vCPUs (Intel Xeon).", "Together these used 2.6 vCPU-hours."]}}